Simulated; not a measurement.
{"formula": "MnF4", "space_group": "I4_1/a", "property": "infrared spectrum", "method": {"name": "r²SCAN+U (U = 1.7 eV on Mn), from the harmonic vibrations at Γ and the Born charges, with those charges from Berry phases, and with the electronic permittivity in HSE06", "program": "dft", "known_error": "In our tests of r²SCAN on 200 measured infrared and Raman lines of 41 crystals, half of the frequencies were within 1.6% and nine in ten within 7%, soft ones worst, but no intensity was compared with a measurement; none of those tests was on a magnet."}, "notes": ["In our tests HSE06's electronic permittivity was 5% below the measured one in MnO, and 7 to 25% below PBEsol+U's in four oxides.", "By symmetry, the optical modes are 15Ag + 15Bg + 15Eg, seen in Raman spectra alone; 14Au + 14Eu, seen in infrared spectra alone; and 15Bu, seen in neither.", "Only a few kinds of bond are examined in naming a mode's motion, so it may also stretch others.", "The lines are at their harmonic, transverse frequencies. Stability away from Γ wasn't calculated. Intensities are areas, averaged over directions and for a mole of the formula as it's written. A relative one has the largest as 100, and is null where symmetry forbids the line. Brackets give the direction of the field that is absorbed. Only the main shares of the kinetic energy are given.", "The remaining notes are on the crystal's structure and ground state.", "In our tests on five chlorides and bromides, the gap in r²SCAN with a U was up to 1.5 eV too narrow. We have tested no fluoride, whose gap may be several eV too narrow.", "r²SCAN+U can choose the wrong magnetic order, or give one to a crystal that really has none."], "caution": "The crystal's structure or ground state is in some doubt; see the notes after the results.", "structure": {"origin_choice": 2, "cell": {"a": 12.611, "c": 6.061}, "sites": [["Mn", "16f", 0.1203, 0.12, 0.2634], ["F", "16f", 0.0254, 0.3822, 0.2194], ["F", "16f", 0.0296, 0.3612, 0.7993], ["F", "16f", 0.1128, 0.0206, 0.4535], ["F", "16f", 0.1308, 0.017, 0.0264]], "relaxed_in": "r²SCAN+U (U = 1.7 eV on Mn)", "starting_structure": "a calculated one from the Materials Project"}, "values": {"infrared_active_lines": 28, "strongest_line_cm-1": 494, "its_intensity_km_per_mol": 981, "total_intensity_km_per_mol": 1865, "highest_polar_longitudinal_frequency_cm-1": 789, "lines": [{"frequency_cm-1": 65, "symmetry": "Bg", "relative_intensity": null, "raman_active": true, "kinetic_energy": "F 100%"}, {"frequency_cm-1": 78, "symmetry": "Bg", "relative_intensity": null, "raman_active": true, "kinetic_energy": "F 72%, Mn 28%"}, {"frequency_cm-1": 83, "symmetry": "Ag", "relative_intensity": null, "raman_active": true, "kinetic_energy": "F 68%, Mn 32%"}, {"frequency_cm-1": 86, "symmetry": "Eu (⊥ c)", "relative_intensity": 0, "raman_active": false, "kinetic_energy": "F 72%, Mn 28%"}, {"frequency_cm-1": 92, "symmetry": "Au (∥ c)", "relative_intensity": 0, "raman_active": false, "kinetic_energy": "F 83%, Mn 17%"}, {"frequency_cm-1": 92, "symmetry": "Eg", "relative_intensity": null, "raman_active": true, "kinetic_energy": "F 73%, Mn 27%"}, {"frequency_cm-1": 97, "symmetry": "Bu", "relative_intensity": null, "raman_active": false, "kinetic_energy": "F 77%, Mn 23%"}, {"frequency_cm-1": 110, "symmetry": "Ag", "relative_intensity": null, "raman_active": true, "kinetic_energy": "F 66%, Mn 34%"}, {"frequency_cm-1": 119, "symmetry": "Bg", "relative_intensity": null, "raman_active": true, "kinetic_energy": "F 58%, Mn 42%"}, {"frequency_cm-1": 119, "symmetry": "Eg", "relative_intensity": null, "raman_active": true, "kinetic_energy": "F 74%, Mn 26%"}, {"frequency_cm-1": 125, "symmetry": "Bu", "relative_intensity": null, "raman_active": false, "kinetic_energy": "F 88%"}, {"frequency_cm-1": 139, "symmetry": "Au (∥ c)", "relative_intensity": 0, "raman_active": false, "kinetic_energy": "F 80%, Mn 20%"}, {"frequency_cm-1": 143, "symmetry": "Eg", "relative_intensity": null, "raman_active": true, "kinetic_energy": "F 87%"}, {"frequency_cm-1": 145, "symmetry": "Eu (⊥ c)", "relative_intensity": 0, "raman_active": false, "kinetic_energy": "F 92%"}, {"frequency_cm-1": 152, "symmetry": "Bg", "relative_intensity": null, "raman_active": true, "kinetic_energy": "F 81%, Mn 19%"}, {"frequency_cm-1": 156, "symmetry": "Bu", "relative_intensity": null, "raman_active": false, "kinetic_energy": "F 85%, Mn 15%"}, {"frequency_cm-1": 167, "symmetry": "Au (∥ c)", "relative_intensity": 0, "raman_active": false, "kinetic_energy": "F 97%"}, {"frequency_cm-1": 167, "symmetry": "Eg", "relative_intensity": null, "raman_active": true, "kinetic_energy": "F 81%, Mn 19%"}, {"frequency_cm-1": 169, "symmetry": "Ag", "relative_intensity": null, "raman_active": true, "kinetic_energy": "F 74%, Mn 26%"}, {"frequency_cm-1": 175, "symmetry": "Eu (⊥ c)", "relative_intensity": 0, "raman_active": false, "kinetic_energy": "F 95%"}, {"frequency_cm-1": 188, "symmetry": "Ag", "relative_intensity": null, "raman_active": true, "kinetic_energy": "F 90%"}, {"frequency_cm-1": 193, "symmetry": "Eu (⊥ c)", "relative_intensity": 0, "raman_active": false, "kinetic_energy": "F 84%, Mn 16%"}, {"frequency_cm-1": 197, "symmetry": "Au (∥ c)", "relative_intensity": 0, "raman_active": false, "kinetic_energy": "F 83%, Mn 17%"}, {"frequency_cm-1": 198, "symmetry": "Bu", "relative_intensity": null, "raman_active": false, "kinetic_energy": "F 74%, Mn 26%"}, {"frequency_cm-1": 203, "symmetry": "Ag", "relative_intensity": null, "raman_active": true, "kinetic_energy": "F 97%"}, {"frequency_cm-1": 206, "symmetry": "Bg", "relative_intensity": null, "raman_active": true, "kinetic_energy": "F 79%, Mn 21%"}, {"frequency_cm-1": 208, "symmetry": "Bu", "relative_intensity": null, "raman_active": false, "kinetic_energy": "F 77%, Mn 23%"}, {"frequency_cm-1": 210, "symmetry": "Eg", "relative_intensity": null, "raman_active": true, "kinetic_energy": "F 88%"}, {"frequency_cm-1": 228, "symmetry": "Ag", "relative_intensity": null, "raman_active": true, "kinetic_energy": "F 74%, Mn 26%"}, {"frequency_cm-1": 240, "symmetry": "Bg", "relative_intensity": null, "raman_active": true, "kinetic_energy": "F 85%, Mn 15%"}, {"frequency_cm-1": 244, "symmetry": "Bu", "relative_intensity": null, "raman_active": false, "kinetic_energy": "F 86%"}, {"frequency_cm-1": 244, "symmetry": "Eg", "relative_intensity": null, "raman_active": true, "kinetic_energy": "F 84%, Mn 16%"}, {"frequency_cm-1": 251, "symmetry": "Bg", "relative_intensity": null, "raman_active": true, "kinetic_energy": "F 96%"}, {"frequency_cm-1": 251, "symmetry": "Au (∥ c)", "relative_intensity": 0, "raman_active": false, "kinetic_energy": "F 89%"}, {"frequency_cm-1": 259, "symmetry": "Eu (⊥ c)", "relative_intensity": 3, "raman_active": false, "kinetic_energy": "F 96%"}, {"frequency_cm-1": 276, "symmetry": "Au (∥ c)", "relative_intensity": 1, "raman_active": false, "kinetic_energy": "F 84%, Mn 16%"}, {"frequency_cm-1": 276, "symmetry": "Eg", "relative_intensity": null, "raman_active": true, "kinetic_energy": "F 76%, Mn 24%"}, {"frequency_cm-1": 279, "symmetry": "Eu (⊥ c)", "relative_intensity": 10, "raman_active": false, "kinetic_energy": "F 83%, Mn 17%"}, {"frequency_cm-1": 280, "symmetry": "Ag", "relative_intensity": null, "raman_active": true, "kinetic_energy": "F 90%"}, {"frequency_cm-1": 280, "symmetry": "Bu", "relative_intensity": null, "raman_active": false, "kinetic_energy": "F 72%, Mn 28%"}, {"frequency_cm-1": 288, "symmetry": "Eu (⊥ c)", "relative_intensity": 4, "raman_active": false, "kinetic_energy": "F 81%, Mn 19%"}, {"frequency_cm-1": 293, "symmetry": "Au (∥ c)", "relative_intensity": 0, "raman_active": false, "kinetic_energy": "F 72%, Mn 28%"}, {"frequency_cm-1": 299, "symmetry": "Eg", "relative_intensity": null, "raman_active": true, "kinetic_energy": "F 79%, Mn 21%"}, {"frequency_cm-1": 305, "symmetry": "Bu", "relative_intensity": null, "raman_active": false, "kinetic_energy": "F 78%, Mn 22%"}, {"frequency_cm-1": 311, "symmetry": "Bg", "relative_intensity": null, "raman_active": true, "kinetic_energy": "F 84%, Mn 16%"}, {"frequency_cm-1": 315, "symmetry": "Ag", "relative_intensity": null, "raman_active": true, "kinetic_energy": "F 100%"}, {"frequency_cm-1": 326, "symmetry": "Au (∥ c)", "relative_intensity": 0, "raman_active": false, "kinetic_energy": "F 82%, Mn 18%"}, {"frequency_cm-1": 328, "symmetry": "Eu (⊥ c)", "relative_intensity": 0, "raman_active": false, "kinetic_energy": "F 78%, Mn 22%"}, {"frequency_cm-1": 329, "symmetry": "Eg", "relative_intensity": null, "raman_active": true, "kinetic_energy": "F 86%"}, {"frequency_cm-1": 333, "symmetry": "Bu", "relative_intensity": null, "raman_active": false, "kinetic_energy": "F 90%"}, {"frequency_cm-1": 341, "symmetry": "Ag", "relative_intensity": null, "raman_active": true, "kinetic_energy": "F 90%"}, {"frequency_cm-1": 349, "symmetry": "Bg", "relative_intensity": null, "raman_active": true, "kinetic_energy": "F 84%, Mn 16%"}, {"frequency_cm-1": 353, "symmetry": "Eg", "relative_intensity": null, "raman_active": true, "kinetic_energy": "F 93%"}, {"frequency_cm-1": 355, "symmetry": "Au (∥ c)", "relative_intensity": 0, "raman_active": false, "kinetic_energy": "F 94%"}, {"frequency_cm-1": 357, "symmetry": "Bu", "relative_intensity": null, "raman_active": false, "kinetic_energy": "F 97%"}, {"frequency_cm-1": 369, "symmetry": "Bg", "relative_intensity": null, "raman_active": true, "kinetic_energy": "F 89%"}, {"frequency_cm-1": 376, "symmetry": "Eu (⊥ c)", "relative_intensity": 2, "raman_active": false, "kinetic_energy": "F 77%, Mn 23%"}, {"frequency_cm-1": 385, "symmetry": "Ag", "relative_intensity": null, "raman_active": true, "kinetic_energy": "F 71%, Mn 29%"}, {"frequency_cm-1": 394, "symmetry": "Bg", "relative_intensity": null, "raman_active": true, "kinetic_energy": "F 79%, Mn 21%", "motion": "stretches Mn–F"}, {"frequency_cm-1": 397, "symmetry": "Eu (⊥ c)", "relative_intensity": 2, "raman_active": false, "kinetic_energy": "F 83%, Mn 17%"}, {"frequency_cm-1": 400, "symmetry": "Ag", "relative_intensity": null, "raman_active": true, "kinetic_energy": "F 78%, Mn 22%", "motion": "stretches Mn–F"}, {"frequency_cm-1": 403, "symmetry": "Bu", "relative_intensity": null, "raman_active": false, "kinetic_energy": "F 69%, Mn 31%", "motion": "stretches Mn–F"}, {"frequency_cm-1": 413, "symmetry": "Eg", "relative_intensity": null, "raman_active": true, "kinetic_energy": "F 75%, Mn 25%", "motion": "stretches Mn–F"}, {"frequency_cm-1": 420, "symmetry": "Au (∥ c)", "relative_intensity": 10, "raman_active": false, "kinetic_energy": "F 77%, Mn 23%", "motion": "stretches Mn–F"}, {"frequency_cm-1": 493, "symmetry": "Ag", "relative_intensity": null, "raman_active": true, "kinetic_energy": "F 86%", "motion": "stretches Mn–F"}, {"frequency_cm-1": 494, "symmetry": "Eu (⊥ c)", "relative_intensity": 100, "raman_active": false, "kinetic_energy": "F 62%, Mn 38%", "motion": "stretches Mn–F"}, {"frequency_cm-1": 495, "symmetry": "Bu", "relative_intensity": null, "raman_active": false, "kinetic_energy": "F 87%", "motion": "stretches Mn–F"}, {"frequency_cm-1": 496, "symmetry": "Bg", "relative_intensity": null, "raman_active": true, "kinetic_energy": "F 58%, Mn 42%", "motion": "stretches Mn–F"}, {"frequency_cm-1": 498, "symmetry": "Ag", "relative_intensity": null, "raman_active": true, "kinetic_energy": "F 74%, Mn 26%", "motion": "stretches Mn–F"}, {"frequency_cm-1": 502, "symmetry": "Eg", "relative_intensity": null, "raman_active": true, "kinetic_energy": "F 81%, Mn 19%", "motion": "stretches Mn–F"}, {"frequency_cm-1": 510, "symmetry": "Au (∥ c)", "relative_intensity": 0, "raman_active": false, "kinetic_energy": "F 77%, Mn 23%", "motion": "stretches Mn–F"}, {"frequency_cm-1": 567, "symmetry": "Eu (⊥ c)", "relative_intensity": 0, "raman_active": false, "kinetic_energy": "F 95%", "motion": "stretches Mn–F"}, {"frequency_cm-1": 587, "symmetry": "Bu", "relative_intensity": null, "raman_active": false, "kinetic_energy": "F 79%, Mn 21%", "motion": "stretches Mn–F"}, {"frequency_cm-1": 589, "symmetry": "Eg", "relative_intensity": null, "raman_active": true, "kinetic_energy": "F 80%, Mn 20%", "motion": "stretches Mn–F"}, {"frequency_cm-1": 589, "symmetry": "Au (∥ c)", "relative_intensity": 16, "raman_active": false, "kinetic_energy": "F 81%, Mn 19%", "motion": "stretches Mn–F"}, {"frequency_cm-1": 602, "symmetry": "Bg", "relative_intensity": null, "raman_active": true, "kinetic_energy": "F 92%", "motion": "stretches Mn–F"}, {"frequency_cm-1": 733, "symmetry": "Bg", "relative_intensity": null, "raman_active": true, "kinetic_energy": "F 77%, Mn 23%", "motion": "stretches Mn–F"}, {"frequency_cm-1": 738, "symmetry": "Eu (⊥ c)", "relative_intensity": 15, "raman_active": false, "kinetic_energy": "F 72%, Mn 28%", "motion": "stretches Mn–F"}, {"frequency_cm-1": 742, "symmetry": "Bu", "relative_intensity": null, "raman_active": false, "kinetic_energy": "F 76%, Mn 24%", "motion": "stretches Mn–F"}, {"frequency_cm-1": 744, "symmetry": "Au (∥ c)", "relative_intensity": 13, "raman_active": false, "kinetic_energy": "F 73%, Mn 27%", "motion": "stretches Mn–F"}, {"frequency_cm-1": 745, "symmetry": "Eg", "relative_intensity": null, "raman_active": true, "kinetic_energy": "F 75%, Mn 25%", "motion": "stretches Mn–F"}, {"frequency_cm-1": 747, "symmetry": "Eu (⊥ c)", "relative_intensity": 10, "raman_active": false, "kinetic_energy": "F 73%, Mn 27%", "motion": "stretches Mn–F"}, {"frequency_cm-1": 755, "symmetry": "Ag", "relative_intensity": null, "raman_active": true, "kinetic_energy": "F 68%, Mn 32%", "motion": "stretches Mn–F"}, {"frequency_cm-1": 755, "symmetry": "Bg", "relative_intensity": null, "raman_active": true, "kinetic_energy": "F 67%, Mn 33%", "motion": "stretches Mn–F"}, {"frequency_cm-1": 757, "symmetry": "Ag", "relative_intensity": null, "raman_active": true, "kinetic_energy": "F 73%, Mn 27%", "motion": "stretches Mn–F"}, {"frequency_cm-1": 763, "symmetry": "Eg", "relative_intensity": null, "raman_active": true, "kinetic_energy": "F 67%, Mn 33%", "motion": "stretches Mn–F"}, {"frequency_cm-1": 763, "symmetry": "Au (∥ c)", "relative_intensity": 2, "raman_active": false, "kinetic_energy": "F 68%, Mn 32%", "motion": "stretches Mn–F"}, {"frequency_cm-1": 766, "symmetry": "Bu", "relative_intensity": null, "raman_active": false, "kinetic_energy": "F 67%, Mn 33%", "motion": "stretches Mn–F"}]}, "ground_state": {"method": "r²SCAN+U", "program": "dft", "energy_above_hull_meV_per_atom": 0, "magnetic_order": "antiferromagnetic", "kind_of_order_is_decided_in_this_method": false}, "notes_on_the_results": {"notes": ["The Born charges, as means over directions and each element's atoms, are 3.86 for Mn and −0.96 for F. A line's dipole needn't follow from the mean Born charges, since their principal values run from 3.03 to 4.43 for Mn and from −2.90 to −0.37 for F.", "The remaining notes are on the crystal's structure and ground state.", "The magnetic order is undecided, since the lowest states are too close to rank with confidence.", "The gap depends on the order: in r²SCAN+U and on the same k-points, another state, with a net moment of 3.0 μB per formula unit, has a gap that is 0.26 eV narrower."]}, "run_times": {"this_property": ["r²SCAN+U finite-difference Γ-point phonons with their ground state (40 atoms, 45 k-points, spin-polarised): 91 min on 16 vCPUs (AMD EPYC).", "r²SCAN+U single point with Berry-phase polarisation, 31 runs (40 atoms, 5×5×5 k-mesh, spin-polarised): 5.8 to 18 min each on 16 vCPUs, summing to 6.4 h.", "HSE06 single point (40 atoms, 3×3×3 k-mesh, spin-polarised): 3.0 min on 16 vCPUs (AMD EPYC).", "HSE06 DFPT permittivity and Born charges with their ground state (40 atoms, 3×3×3 k-mesh, spin-polarised): 45 min on 32 vCPUs (AMD EPYC).", "Together these used 151 vCPU-hours."]}}